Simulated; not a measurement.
{"formula": "Ca2Zn5Ga3", "space_group": "Ibam", "property": "orbital make-up of the electronic states", "method": {"name": "r²SCAN, with Löwdin's projections of the states", "program": "our DFT code", "known_error": "In our tests on 61 crystals, our DFT code and VASP agreed within 0.05 eV on a centre and 1 point on a share nine times in ten, but another choice of orbitals often changes a share by 10 to 60% of itself, and typically moves a centre by 0.1 eV, or by 0.3 for an early metal's d and 0.7 for a metal's p."}, "notes": ["Our DFT code projects the states on free atoms' orbitals, made orthogonal by Löwdin's method, and our own script averages over energy, so counts and shares are approximate.", "A shell's centre is the mean energy of the middle 80% of its filled states, over all its element's atoms, and its marks are the means around their 10% and 90% points. Its count includes its share of the bonds, so a formally empty shell has one too.", "In our tests against measurement (in arXiv:1505.05245 and arXiv:2007.11150), r²SCAN put the d states of Zn and Cd 1.6 to 3.2 eV too high.", "Energies are from the Fermi level, and states are counted down to −17 eV. A shell may have gaps between its marks, so its centre is a mean and needn't be a level. Weight in a distant band can pull a mark far out, and the centre too.", "Densities of states are of both spins, and are converged to about 5%, except beside narrow peaks and in dips. Those at the Fermi level are averaged over about 0.1 eV, so beside a steep edge they take in its tail.", "The rest of the states lies in shells that aren't named, such as most elements' outer s, or in no orbital, as between the atoms. Most metals' empty p shells aren't projected on, so their neighbours' counts and shares take in part of that weight.", "The empty d shell of Ca is projected on for the shares, and not for the counts.", "The d shell of Ca is wide enough to take in part of the neighbours' states, so its weight at the Fermi level can be too high."], "values": {"filled_shells": {"Zn 3d": {"electrons_per_atom": 10.0, "centre_eV": -7.5, "lower_mark_eV": -7.9, "upper_mark_eV": -7.1}, "Ga 4s": {"electrons_per_atom": 1.6, "centre_eV": -6.41, "lower_mark_eV": -9.1, "upper_mark_eV": -2.2}, "Ga 4p": {"electrons_per_atom": 3.4, "centre_eV": -2.52, "lower_mark_eV": -6.6, "upper_mark_eV": -0.5}}, "states_at_the_fermi_level_per_eV_per_atom": 0.34, "mean_states_per_eV_per_atom_in_ranges_from_the_fermi_level": {"−1.5 to 0 eV": 0.42, "−0.3 to 0 eV": 0.37, "0 to 0.3 eV": 0.34, "0 to 1.5 eV": 0.25}, "shares_at_the_fermi_level_percent": {"Ga 4p": 47, "Ca 3d": 23, "Ga 4s": 3, "Zn 3d": 2, "the rest": 25}, "states_at_the_fermi_level_per_eV_per_atom_of_its_element": {"Ca 3d": 0.4, "Zn 3d": 0.012, "Ga 4s": 0.033, "Ga 4p": 0.54}}, "structure": {"cell": {"a": 10.743, "b": 11.778, "c": 5.907}, "sites": [["Ca", "8j", 0.2501, 0.3757, 0], ["Zn", "4a", 0, 0, 0.25], ["Zn", "8g", 0, 0.2504, 0.25], ["Zn", "8j", 0.1353, 0.6253, 0], ["Ga", "4b", 0.5, 0, 0.25], ["Ga", "8j", 0.1355, 0.1268, 0]], "relaxed_in": "r²SCAN", "starting_structure": "a calculated one from the Alexandria database"}, "ground_state": {"method": "r²SCAN", "program": "our DFT code", "energy_above_hull_meV_per_atom": 18, "magnetic_order": "none"}, "notes_on_the_results": {"notes": ["Within 1.5 eV of the Fermi level the density of states, per eV and atom and averaged over about 0.1 eV, is highest (0.50) at −0.95 eV. It stays above half of that from −2.88 to +0.62 eV, which reaches beyond those 1.5 eV. Within 1.5 eV of the Fermi level it is lowest (0.16) at +1.40 eV."]}, "run_times": {"this_property": ["Our DFT code, r²SCAN single point with density of states, 2 runs (20 atoms, 7×7×7 k-mesh, 13×13×13 k-mesh for the density of states): 1.7 to 1.9 min each on 16 vCPUs (AMD EPYC).", "Of these, the runs added for the analysis of the shells (methods run: r²SCAN) used 27 vCPU-minutes.", "Of these, the runs added for the analysis of the Fermi level (methods run: r²SCAN) used 30 vCPU-minutes.", "A calculation may also rest on runs that weren't added for it."]}}